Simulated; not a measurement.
{"formula": "Sr4P2Te", "space_group": "Fd-3m", "property": "lattice thermal conductivity", "of": {"temperature_K": 300}, "method": {"name": "the phonons' Boltzmann equation with three-phonon, four-phonon and isotope scattering, and wave-like tunnelling between branches, on forces from r²SCAN+rVV10", "program": "The DFT code, phono3py 4.13 and FourPhonon 1.3, with our own scripts for the force constants", "known_error": "In our test of r²SCAN near 300 K on 44 crystals that are bonded in three dimensions, it lay typically 13% above single crystals' measured values and 50% above polycrystals', and one in ten was off by a factor of 2."}, "notes": ["The crystal is taken as perfectly ordered, and any mixing of its elements on one kind of site, as in a solid solution, would usually lower the conductivity, and greatly if their masses differ widely.", "The conductivity is a mean over directions, for the perfect lattice as it is at 0 K, whether or not that survives to this temperature.", "The force constants were fitted to the forces in 44 randomly displaced supercells, with Born charges found by perturbation theory with r²SCAN.", "The strongest bonds set the cubic forces' share, which says little of a loosely held atom.", "The carriers' medians are weighted by the heat that each mode carries, and that of the free path needn't be the product of the other two. These medians follow whichever modes still carry the heat, so more scattering can raise them.", "Branches are counted from the lowest at each wavevector.", "The phonons' mesh has 729 wavevectors, and a listed mode's share of the heat is that of all its equivalent wavevectors together. The modes nearest Γ also stand for the longer waves that the mesh misses, so their shares, and those of the lowest frequencies, depend on the mesh.", "Tunnelling between branches is in the conductivity, and is left out of the shares of the heat and of the medians.", "Wavevectors q are in the reciprocal axes of the conventional cell.", "The values leave out spin–orbit coupling.", "The remaining notes are on the crystal's structure and ground state.", "The gap in r²SCAN+rVV10 is typically 20 to 30% too narrow, by our tests."], "values": {"conductivity_W_per_m_K": 2.0, "isotopically_pure_conductivity_W_per_m_K": 2.1, "conductivity_in_100_nm_grains_W_per_m_K": 1.5, "frequency_below_which_heat_is_carried_in_100_nm_grains_cm-1": {"50%": 41, "90%": 107}, "percent_of_heat_by_the_lowest_three_branches_in_100_nm_grains": 53, "lattice_thermal_diffusivity_mm2_per_s": 2.0, "isochoric_heat_capacity_MJ_per_m3_K": 1.01, "heat_carriers": {"median_free_path_nm": 29, "median_speed_km_per_s": 1.8, "median_lifetime_ps": 15, "percent_of_heat_capacity_that_carries_half_the_heat": 1.7}, "frequency_below_which_heat_is_carried_cm-1": {"50%": 30, "90%": 92}, "percent_of_heat_by_frequency_cm-1": {"0 to 20": 32, "20 to 40": 31, "40 to 60": 10, "60 to 80": 12, "80 to 100": 7, "100 to 120": 4, "over 120": 4}, "percent_of_heat_by_branch": {"1": 17, "2": 24, "3": 24, "4": 1, "5": 4, "6": 2, "7 to 42": 27}, "modes_that_carry_the_most_heat": [{"branch": 3, "at": "q = (1/9, 1/9, 1/9)", "equivalent_wavevectors": 8, "frequency_cm-1": 19, "speed_km_per_s": 3.8, "lifetime_ps": 78, "percent_of_heat": 9.1}, {"branch": 3, "at": "q = (1/3, 1/9, 1/9)", "equivalent_wavevectors": 24, "frequency_cm-1": 33, "speed_km_per_s": 3.3, "lifetime_ps": 21, "percent_of_heat": 4.1}, {"branch": 3, "at": "q = (2/9, 0, 0)", "equivalent_wavevectors": 6, "frequency_cm-1": 19, "speed_km_per_s": 3.2, "lifetime_ps": 52, "percent_of_heat": 3.2}, {"branch": 3, "at": "q = (2/9, 2/9, 0)", "equivalent_wavevectors": 12, "frequency_cm-1": 29, "speed_km_per_s": 3.4, "lifetime_ps": 27, "percent_of_heat": 3.0}, {"branch": 1, "at": "q = (1/3, 1/9, 1/9)", "equivalent_wavevectors": 24, "frequency_cm-1": 14, "speed_km_per_s": 2.1, "lifetime_ps": 37, "percent_of_heat": 2.8}, {"branch": 2, "at": "q = (2/9, 2/9, 0)", "equivalent_wavevectors": 12, "frequency_cm-1": 16, "speed_km_per_s": 1.9, "lifetime_ps": 73, "percent_of_heat": 2.5}, {"branch": 2, "at": "q = (1/3, 1/3, 1/9)", "equivalent_wavevectors": 24, "frequency_cm-1": 22, "speed_km_per_s": 2.1, "lifetime_ps": 32, "percent_of_heat": 2.2}, {"branch": 2, "at": "q = (1/3, 1/9, 1/9)", "equivalent_wavevectors": 24, "frequency_cm-1": 16, "speed_km_per_s": 1.7, "lifetime_ps": 45, "percent_of_heat": 2.2}], "heat_capacity_weighted_anharmonic_linewidth_percent_of_frequency": 2.0, "cubic_forces_at_classical_thermal_displacements_percent_of_harmonic": 21, "four_phonon_percent_of_heat_carrying_phonons_scattering": 5, "tunnelling_percent_of_conductivity": 10}, "structure": {"origin_choice": 2, "cell": {"a": 13.007}, "sites": [["Sr", "32e", 0.2322, 0.2322, 0.2322], ["P", "16c", 0, 0, 0], ["Te", "8b", 0.375, 0.375, 0.375]], "relaxed_in": "r²SCAN+rVV10", "starting_structure": "a calculated one from the Alexandria database"}, "ground_state": {"method": "r²SCAN+rVV10", "program": "dft", "energy_above_hull_meV_per_atom": 77, "magnetic_order": "none"}, "notes_on_the_results": {"notes": ["The conductivity would be 5% higher without four-phonon scattering, and 3% lower in the relaxation-time approximation.", "Our own correction for the longest sound waves, which phono3py's mesh samples poorly, gives 9% of the conductivity.", "The grains' walls are taken to scatter every phonon. The conductivity in grains includes 0.20 W/(m K) of tunnelling, which was calculated again with the walls' scattering added to the modes' widths.", "Tunnelling isn't calculated again for the mean values without four-phonon scattering and with one isotope of each element, but is held at 0.21 W/(m K).", "By the fitted force constants, the lowest optical mode at Γ is 55 cm⁻¹, with 50% of its kinetic energy on Sr and 44% on Te; and the lowest mode of the waves that double the cell, at L, is 23 cm⁻¹, moving the atoms mostly across the wavevector, with 68% of its kinetic energy on Sr, 20% on Te and 12% on P. Under 40 cm⁻¹ the fit can be off by tens of cm⁻¹, and can hide a weak instability. A mode can be low because its atoms are heavy, so these shares needn't show which atom is held most loosely.", "A separate calculation of its harmonic spectrum, by frozen waves, found no imaginary mode at its own wavevectors.", "The remaining notes are on the crystal's structure and ground state.", "The crystal's relaxation began in space group I4_1/amd with 14 atoms in the primitive cell, and ended within 0.03 Å of the higher symmetry of space group Fd-3m."]}, "run_times": {"this_property": ["Drawing of randomly displaced supercells: 1 s on 4 vCPUs (AMD EPYC).", "r²SCAN+rVV10 single point, 48 runs: from 10 s (56 atoms, 2 k-points) to 40 s (70 atoms, 9 k-points) on 16 vCPUs, summing to 14 min.", "r²SCAN DFPT permittivity and Born charges with their ground state (14 atoms, 3×3×3 k-mesh, 4×4×4 k-mesh for the field's response in a reduced basis): 2.3 min on 16 vCPUs (AMD EPYC).", "phono3py and FourPhonon, phonon Boltzmann transport with three-phonon scattering and randomly sampled four-phonon processes, after a fit of force constants to given forces (14 atoms, 729 three-phonon q-points): 90 s on 16 vCPUs (Intel Xeon).", "Together these used 4.8 vCPU-hours."]}}